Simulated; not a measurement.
{"material": "AgMg(110) on WB(110) (α-MoB structure)", "family": "metal films on borides", "design": {"metal": "AgMg(110)", "substrate": "WB(110)"}, "interface": "AgMg(110) on WB(110) (α-MoB structure)", "metal_structure": "caesium chloride", "model": "A clean film on a clean face, at 0 K. It is strained to a common cell with at least six of its atoms to a layer, and never to a smaller one or a multiple of that, even where the two lattices match, so it usually meets the face at many different sites. The work of adhesion is the work to part them, or twice the metal's surface energy if that is less. The contact angle follows from it by the Young–Dupré equation.", "method": "r²SCAN+rVV10 with PAW at 450 eV, in the DFT code. The learned potential PET-MAD searched for the face's reconstruction and the film's placing, and DFT relaxed the lowest that it found, with the ceramic's lower half held and the film's outer layers rigid. There is no dipole correction. Each material's crystal and surface energy, and an insulator's band edges, were calculated once beforehand, and aren't among this design's timed runs.", "check_against_measurements": {"summary": "The work of adhesion was compared with published wetting, mostly read at second hand (Samsonov 1973, Passerone 2006 and 2007, and others). Nearly all is of liquid drops, whose works were divided by 0.78, the median ratio of the liquids' measured tensions to the calculated surface energies. On 18 pairs, changes were 1.21 J/m² off, against 1.36 for predicting none. All 18 were calculated to wet fully, though 13 were measured at over 90°, perhaps on oxidised faces. Each value is then twice the metal's surface energy, whatever the substrate. With one disputed pair, Cu on TiB₂, the method is no better than predicting no change. The height is unchecked. Those pairs are all on TiB₂, ZrB₂ and HfB₂, so the other borides are unchecked, as are films of Sb, Bi and compounds.", "properties": {"work of adhesion": {"bar": "missed, with an error in a change of 1.21 J/m² where at most 0.45 was allowed, and 55% of signs right where 80% were needed", "least_change_taken_as_resolved": "1.3 J/m²"}}}, "warnings": ["The film is perfectly ordered, and none of its elements is let gather at a face. Its contact angle is only formal."], "work_of_adhesion_J_per_m2": 2.18, "work_to_part_J_per_m2": 2.41, "work_to_part_before_sides_relax_J_per_m2": 2.62, "work_to_part_by_PET_MAD_J_per_m2": 2.09, "given_back_as_sides_relax_J_per_m2": {"film": 0.07, "ceramic": 0.14}, "contact_angle_degrees": 0, "metal_surface_energy_J_per_m2": 1.09, "ceramic_surface_energy_mean_of_both_faces_J_per_m2": 2.87, "first_layer_above_highest_ceramic_atom_angstrom": 2.06, "first_layer_to_nearest_ceramic_atom": {"Ag–W": {"least_angstrom": 2.88, "mean_angstrom": 2.97, "film_atoms": 5, "film_atoms_near_the_least": 4, "near_means_within_angstrom": 0.35}, "Ag–B": {"least_angstrom": 2.29, "mean_angstrom": 2.82, "film_atoms": 5, "film_atoms_near_the_least": 2, "near_means_within_angstrom": 0.35}, "Mg–W": {"least_angstrom": 2.78, "mean_angstrom": 2.87, "film_atoms": 5, "film_atoms_near_the_least": 5, "near_means_within_angstrom": 0.35}, "Mg–B": {"least_angstrom": 2.35, "mean_angstrom": 2.69, "film_atoms": 5, "film_atoms_near_the_least": 2, "near_means_within_angstrom": 0.35}}, "in_the_top_angstrom_of_a_cell_of_the_bare_face": "4 B and 2 W", "area_angstrom2": 74.5, "film_principal_strains": [0.0262, -0.0499], "angle_as_laid_between_film_shortest_in_plane_bond_and_face_shortest_repeat_degrees": 37.4, "k_mesh": [6, 2, 1], "crystals": ["WB is indexed in I41/amd, with a = 3.124 Å, c = 16.869 Å, as DFT relaxed it. It started from the Crystallography Open Database's entry 9008954, which PET-MAD relaxed first.", "AgMg is indexed in Pm-3m, with a = 3.288 Å, as DFT relaxed it. It started from the Crystallography Open Database's entry 1509456, which PET-MAD relaxed first."], "structure_relaxed_by_PET_MAD": {"cell_angstrom": [[-1.119, 4.273, 0.0], [-16.319, -4.273, 0.0], [0.0, 0.0, 27.757]], "elements": ["W", "W", "W", "W", "B", "B", "B", "B", "W", "W", "W", "W", "B", "B", "B", "B", "W", "W", "W", "W", "B", "B", "B", "B", "W", "W", "W", "W", "B", "B", "B", "B", "W", "W", "W", "W", "B", "B", "B", "B", "W", "W", "W", "W", "B", "B", "B", "B", "W", "W", "W", "W", "B", "B", "B", "B", "W", "W", "W", "W", "B", "B", "B", "B", "Mg", "Mg", "Mg", "Mg", "Mg", "Ag", "Ag", "Ag", "Ag", "Ag", "Mg", "Mg", "Mg", "Mg", "Mg", "Ag", "Ag", "Ag", "Ag", "Ag", "Mg", "Mg", "Mg", "Mg", "Mg", "Ag", "Ag", "Ag", "Ag", "Ag", "Mg", "Mg", "Mg", "Mg", "Mg", "Ag", "Ag", "Ag", "Ag", "Ag"], "positions_angstrom": [[-8.173, 1.287, 5.686], [-15.772, -2.986, 5.686], [-1.662, 2.989, 5.686], [-9.262, -1.284, 5.686], [-1.749, 0.703, 5.5], [-10.468, 0.703, 5.5], [-6.967, -0.702, 5.501], [-15.686, -0.702, 5.501], [-5.532, 0.845, 6.635], [-13.131, -3.428, 6.635], [-4.306, 3.43, 6.636], [-11.905, -0.843, 6.636], [-3.267, 1.396, 6.113], [-11.986, 1.396, 6.113], [-5.445, -1.394, 6.105], [-14.164, -1.394, 6.105], [-7.615, -0.868, 7.755], [-16.333, -0.868, 7.755], [-1.105, 0.868, 7.755], [-9.824, 0.868, 7.755], [-2.363, 2.806, 7.761], [-9.963, -1.468, 7.761], [-7.475, 1.467, 7.761], [-15.075, -2.806, 7.761], [-4.945, -1.295, 8.805], [-13.664, -1.295, 8.805], [-3.774, 1.295, 8.805], [-11.374, -2.978, 8.805], [-2.549, -0.668, 8.805], [-11.268, -0.668, 8.805], [-6.17, 0.668, 8.805], [-13.769, -3.606, 8.805], [-8.14, 1.283, 9.957], [-15.74, -2.986, 9.976], [-1.698, 2.987, 9.976], [-9.298, -1.282, 9.957], [-1.799, 0.676, 9.99], [-10.521, 0.679, 9.968], [-6.917, -0.676, 9.966], [-15.639, -0.675, 9.99], [-5.492, 0.864, 10.975], [-13.084, -3.41, 10.976], [-4.355, 3.411, 10.976], [-11.946, -0.862, 10.975], [-3.095, 1.476, 11.025], [-11.826, 1.474, 10.99], [-6.734, 2.8, 10.992], [-14.346, -1.475, 11.026], [-7.557, -0.86, 12.136], [-16.303, -0.839, 12.181], [-1.139, 0.843, 12.181], [-9.883, 0.865, 12.137], [-2.278, 2.836, 12.468], [-9.844, -1.398, 12.448], [-7.594, 1.406, 12.438], [-15.16, -2.829, 12.462], [-6.072, 2.982, 13.108], [-13.582, -1.26, 13.085], [-3.857, 1.263, 13.084], [-11.367, -2.978, 13.106], [-3.697, 3.575, 13.198], [-11.261, -0.69, 13.169], [-6.181, 0.696, 13.171], [-13.745, -3.572, 13.199], [-2.075, 1.727, 15.156], [-5.498, 0.854, 15.419], [-8.724, -0.008, 14.773], [-11.941, -0.856, 15.417], [-15.353, -1.718, 15.171], [-3.222, -0.861, 15.405], [-6.702, -1.709, 15.407], [-9.611, -2.576, 15.412], [-13.093, -3.415, 15.405], [-16.308, -4.267, 15.059], [-1.582, -0.416, 17.614], [-4.916, -1.282, 17.644], [-8.157, -2.137, 17.695], [-11.398, -2.992, 17.645], [-14.732, -3.858, 17.617], [-3.764, 1.297, 17.59], [-7.164, 0.42, 17.539], [-10.272, -0.421, 17.535], [-13.669, -1.298, 17.6], [-16.878, -2.137, 17.505], [-2.19, 1.709, 19.932], [-5.454, 0.854, 19.932], [-8.718, -0.001, 19.932], [-11.981, -0.855, 19.932], [-15.245, -1.71, 19.932], [-3.262, -0.855, 19.932], [-6.526, -1.71, 19.932], [-9.79, -2.565, 19.932], [-13.054, -3.419, 19.932], [-16.317, -4.274, 19.932], [-1.631, -0.428, 22.257], [-4.894, -1.283, 22.257], [-8.158, -2.137, 22.257], [-11.422, -2.992, 22.257], [-14.686, -3.847, 22.257], [-3.822, 1.281, 22.257], [-7.086, 0.427, 22.257], [-10.349, -0.428, 22.257], [-13.613, -1.283, 22.257], [-16.877, -2.137, 22.257]]}, "structure_relaxed_by_DFT": {"cell_angstrom": [[-1.119, 4.273, 0.0], [-16.319, -4.273, 0.0], [0.0, 0.0, 27.757]], "elements": ["W", "W", "W", "W", "B", "B", "B", "B", "W", "W", "W", "W", "B", "B", "B", "B", "W", "W", "W", "W", "B", "B", "B", "B", "W", "W", "W", "W", "B", "B", "B", "B", "W", "W", "W", "W", "B", "B", "B", "B", "W", "W", "W", "W", "B", "B", "B", "B", "W", "W", "W", "W", "B", "B", "B", "B", "W", "W", "W", "W", "B", "B", "B", "B", "Mg", "Mg", "Mg", "Mg", "Mg", "Ag", "Ag", "Ag", "Ag", "Ag", "Mg", "Mg", "Mg", "Mg", "Mg", "Ag", "Ag", "Ag", "Ag", "Ag", "Mg", "Mg", "Mg", "Mg", "Mg", "Ag", "Ag", "Ag", "Ag", "Ag", "Mg", "Mg", "Mg", "Mg", "Mg", "Ag", "Ag", "Ag", "Ag", "Ag"], "positions_angstrom": [[-8.173, 1.287, 5.686], [-15.772, -2.986, 5.686], [-1.662, 2.989, 5.686], [-9.262, -1.284, 5.686], [-1.749, 0.703, 5.5], [-10.468, 0.703, 5.5], [-6.967, -0.702, 5.501], [-15.686, -0.702, 5.501], [-5.532, 0.845, 6.635], [-13.131, -3.428, 6.635], [-4.306, 3.43, 6.636], [-11.905, -0.843, 6.636], [-3.267, 1.396, 6.113], [-11.986, 1.396, 6.113], [-5.445, -1.394, 6.105], [-14.164, -1.394, 6.105], [-7.615, -0.868, 7.755], [-16.333, -0.868, 7.755], [-1.105, 0.868, 7.755], [-9.824, 0.868, 7.755], [-2.363, 2.806, 7.761], [-9.963, -1.468, 7.761], [-7.475, 1.467, 7.761], [-15.075, -2.806, 7.761], [-4.945, -1.295, 8.805], [-13.664, -1.295, 8.805], [-3.774, 1.295, 8.805], [-11.374, -2.978, 8.805], [-2.549, -0.668, 8.805], [-11.268, -0.668, 8.805], [-6.17, 0.668, 8.805], [-13.769, -3.606, 8.805], [-8.152, 1.278, 9.956], [-15.752, -2.99, 9.963], [-1.686, 2.989, 9.964], [-9.286, -1.279, 9.956], [-1.788, 0.681, 9.98], [-10.511, 0.683, 9.965], [-6.926, -0.684, 9.965], [-15.649, -0.682, 9.98], [-5.486, 0.861, 10.967], [-13.086, -3.412, 10.974], [-4.352, 3.411, 10.973], [-11.952, -0.862, 10.966], [-3.096, 1.476, 10.999], [-11.831, 1.479, 10.975], [-6.726, 2.793, 10.976], [-14.342, -1.478, 11.0], [-7.555, -0.841, 12.128], [-16.288, -0.821, 12.165], [-1.149, 0.819, 12.165], [-9.883, 0.84, 12.128], [-2.259, 2.82, 12.469], [-9.832, -1.425, 12.453], [-7.601, 1.425, 12.446], [-15.176, -2.821, 12.466], [-6.054, 2.973, 13.096], [-13.575, -1.268, 13.067], [-3.862, 1.267, 13.067], [-11.383, -2.974, 13.094], [-3.687, 3.575, 13.188], [-11.265, -0.688, 13.152], [-6.172, 0.688, 13.154], [-13.75, -3.576, 13.188], [-2.073, 1.732, 15.14], [-5.494, 0.864, 15.401], [-8.712, 0.005, 14.821], [-11.94, -0.864, 15.399], [-15.362, -1.737, 15.139], [-3.221, -0.85, 15.373], [-6.686, -1.694, 15.374], [-9.626, -2.575, 15.368], [-13.094, -3.426, 15.373], [-16.319, -4.278, 15.136], [-1.579, -0.413, 17.574], [-4.91, -1.277, 17.62], [-8.158, -2.136, 17.643], [-11.405, -2.996, 17.619], [-14.735, -3.861, 17.575], [-3.755, 1.303, 17.546], [-7.151, 0.42, 17.54], [-10.285, -0.418, 17.539], [-13.678, -1.303, 17.546], [-16.876, -2.137, 17.53], [-2.19, 1.709, 19.889], [-5.453, 0.854, 19.889], [-8.717, -0.0, 19.889], [-11.981, -0.855, 19.889], [-15.244, -1.71, 19.889], [-3.262, -0.855, 19.889], [-6.526, -1.71, 19.889], [-9.789, -2.564, 19.889], [-13.053, -3.419, 19.889], [-16.317, -4.274, 19.889], [-1.63, -0.428, 22.213], [-4.894, -1.282, 22.213], [-8.158, -2.137, 22.213], [-11.421, -2.992, 22.213], [-14.685, -3.846, 22.213], [-3.821, 1.282, 22.213], [-7.085, 0.427, 22.213], [-10.349, -0.428, 22.213], [-13.613, -1.282, 22.213], [-16.876, -2.137, 22.213]]}, "work_of_adhesion_is_capped": "The calculated work to part is larger than the metal's own work of cohesion, so the work of adhesion is the latter. The work to part is the interface's, and a margin of under about 0.1 J/m² doesn't settle which would break first.", "run_times": ["search of a film's placings with PET-MAD (104 atoms): 67 s on 16 vCPUs (AMD EPYC).", "r²SCAN+rVV10 relaxation of a slab, 5 runs (40 to 104 atoms): 71 to 489 s each on 16 vCPUs (AMD EPYC, Intel Xeon)."]}